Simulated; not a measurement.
{"formula": "Nb(O2)F5", "space_group": "Imm2", "property": "magnetic ground state among collinear orders", "method": {"name": "r²SCAN+rVV10", "program": "dft", "known_error": "On insulators without a U in our tests, it told rightly whether a magnet has a net moment or is an antiferromagnet in 124 of 135, missed measured ordered moments by 0.4 μB on average, and gave an order to 9 of 22 that really have none. Its competing phases and elements may have used one too. Put on one zero, their energies agreed within 0.13 meV per atom in nine of ten, but about one magnetic run in fifty ended in another state."}, "notes": ["The moments are spins alone, and a site's is that within a sphere whose radius is about 0.4 of its atom's shortest bond.", "A label such as O1 counts that element's sites, in the structure's order.", "Where the moments lie on non-metals, the gap in r²SCAN+rVV10 can be far narrower than a hybrid functional's."], "caution": "Some of these results are doubtful; see the notes after them.", "structure": {"cell": {"a": 7.069, "b": 8.04, "c": 4.24}, "sites": [["Nb", "2a", 0, 0, 0], ["O", "2b", 0, 0.5, 0.073], ["O", "2b", 0, 0.5, 0.7883], ["F", "2a", 0, 0, 0.4474], ["F", "8e", 0.1815, 0.1598, 0.9106]], "relaxed_in": "r²SCAN+rVV10", "starting_structure": "a calculated one from the Alexandria database"}, "values": {"magnetic_order": "antiferromagnetic", "kind_of_order_is_decided_in_this_method": true, "net_moment_μB_per_formula_unit": 0.0, "site_moments_μB": {"O1": [0.58, -0.58], "O2": [0.57, -0.57]}, "list_of_orders": [{"order": "the ground state's order (spins opposed in all of the O1–O2 pairs at 3.04 Å, half at 5.43 Å, all at 5.45 Å and all of the O1–O1 pairs at 7.06 Å)", "energy_meV_per_magnetic_atom": -1.1}, {"order": "spins opposed in all of the O1–O2 pairs at 3.04 Å, half at 5.43 Å, all at 5.45 Å and none of the O1–O1 pairs at 7.06 Å", "energy_meV_per_magnetic_atom": -1.1}, {"order": "spins opposed in none of the O1–O2 pairs at 3.04 Å, half at 5.43 Å, none at 5.45 Å and all of the O1–O1 pairs at 7.06 Å", "energy_meV_per_magnetic_atom": 0.0}, {"order": "parallel spins", "energy_meV_per_magnetic_atom": 0}]}, "ground_state": {"method": "r²SCAN+rVV10", "program": "dft", "energy_above_hull_meV_per_atom": 67}, "notes_on_the_results": {"notes": ["By their coarse meshes of k-points, the list's energies can be several meV off.", "Spins are parallel out to 1.21 Å, and opposed in all of the O1–O2 pairs at 3.03 Å and in all of the O1–O1 pairs at 4.24 Å. The spins form (101) layers 1.0 to 2.6 Å apart, two up and two down.", "This is the lowest state found from 12 collinear starts. The list's distances and energies, per O, are from rougher runs with fewer k-points, on the structure relaxed from parallel spins. With the two compared states relaxed and with the full k-points, this state lies 1.1 meV per O below parallel spins. The list leaves out further states, from 0.0 up."]}}